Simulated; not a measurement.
{"formula": "RbPO3", "space_group": "Pnma", "property": "elastic stiffness", "method": {"name": "r²SCAN, from the stresses under small strains with the atoms relaxed, at 0 K", "program": "dft", "known_error": "In our tests of r²SCAN on semiconductors and insulators without moments, the bulk modulus was typically 6% from the measured one (167 crystals), and the shear modulus 4%, mostly too high (57)."}, "notes": ["The remaining notes are on the crystal's structure and ground state.", "A real form can lie above another if it is made at high pressure or temperature. DFT can also misrank two forms, as r²SCAN puts rutile above anatase, and hcp Co above bcc.", "The gap in r²SCAN is typically 20 to 30% too narrow, by our tests."], "caution": "Some of these results are doubtful; see the notes after them.", "values": {"bulk_modulus_GPa": null, "shear_modulus_GPa": null, "young_modulus_GPa": null, "poisson_ratio": null, "elastically_stable": null, "elastic_constants_GPa": null, "density_g_per_cm3": 3.09}, "structure": {"cell": {"a": 4.524, "b": 6.114, "c": 12.796}, "sites": [["Rb", "4c", 0.2228, 0.25, 0.0948], ["P", "4c", 0.3286, 0.25, 0.8248], ["O", "4c", 0.1718, 0.25, 0.7115], ["O", "8d", 0.229, 0.54, 0.3798]], "relaxed_in": "r²SCAN", "starting_structure": "a calculated one from the Materials Project"}, "ground_state": {"method": "r²SCAN", "program": "dft", "energy_above_hull_meV_per_atom": 12, "magnetic_order": "none"}, "notes_on_the_results": {"notes": ["A strain of about 1% moves atoms by up to 0.21 Å, too far for the stresses to be taken as linear in it, so there are no reliable elastic constants. The crystal is very soft along that motion, or unstable. Atoms of the site O1, counting that element's sites in the structure's order, move furthest, one of them roughly along b, under the strain ε₃ = +1%, ε₆ = −1.5% (x along a and y in the plane of a and b).", "A linear fit to the stresses all the same gives, in GPa, C₁₁ = 91.3, C₁₂ = 24.5, C₁₃ = 11.0, C₂₂ = 49.8, C₂₃ = 9.6, C₃₃ = 28.1, C₄₄ = 2.5, C₅₅ = 11.9, C₆₆ = 12.6 (atoms relaxed under strains of about 1%, x along a and y in the plane of a and b). Hill's mean of those gives a bulk modulus of 25.2 GPa and a shear modulus of 10.5 GPa. These numbers may be far off, and don't count as results.", "The remaining notes are on the crystal's structure and ground state.", "The crystal lies 12 meV per atom above another structure of this formula, a measured one (COD 2310557) in space group P2_1/c."]}, "run_times": {"this_property": ["r²SCAN relaxation in a fixed cell for the elastic constants, 6 runs (20 atoms, 60 k-points): from 8 s (5 steps) to 35 s (10 steps) on 16 vCPUs, summing to 1.9 min."]}}